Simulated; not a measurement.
{"material": "amorphous Hf₈₃La₁₇ oxynitride with 31% N", "family": "amorphous high-κ oxides", "design": {"base": "Hf", "second": "La", "second_percent": 17, "third": null, "third_percent": 0, "fourth": null, "fourth_percent": 0, "nitrogen": 31}, "nominal_atomic_percent": {"Hf": 31.23, "La": 6.4, "N": 19.34, "O": 43.04}, "method": "One cell of this glass, which learned potentials quenched from the melt and DFT then relaxed. One cell's values scatter about the glass's. Springs kept the hot anions from pairing. So fast a quench leaves more disorder than a real glass has, and the composition may really crystallise or unmix. VASP then calculated the cells in r²SCAN+rVV10 at one k-point, without spin. A cell counts as relaxed if no force is over 0.15 eV/Å. A learned potential proposes how the ions follow a strain or a field, and directions in which it slides are pinned. That can leave one cell's modulus a fifth too high. The moduli are Voigt's averages, an upper bound. Neighbours are counted within 1.32 times the cation's usual distance to its three nearest anions, and their means are over the cations. The mean bond length averages each kind of bond's median. The formation energy is from the elements' crystals and molecules, whose runs had their own cutoff and k-meshes, with no correction. The electrons' responses are plain r²SCAN's. The spectrum is of independent electrons on a finer mesh, with the empty bands raised by HSE06's shift. Tauc's line is fitted where α is 30,000 to 200,000 per cm, and no gap is given where it ends well below the cells' lowest transitions. The index is at 633 nm, from ε∞ in a finite field, with that spectrum's dispersion.", "check_against_measurements": {"summary": "Against measurements on dense films and bulk glasses of oxides and oxynitrides, this method's mean error, and its root-mean-square error in a change, were: density 1% low and 5% (45 cases); Young's modulus 18% low and 21% (29 cases); index 1% high and 3% (34 cases); dielectric constant κ 3% low and 37% (76 cases); Tauc gap 13% low and 23% (31 cases, and 1 with no value). Over amorphous materials of all sorts, they were 1% high and 2% for 50 bond lengths, and 1% high and 13% for 53 coordination numbers. No formation energy or thermal conductivity was compared.", "properties": {"density": {"bar": "met", "least_change_taken_as_resolved": "12%"}, "Young's modulus": {"bar": "missed, with an error in a change of 21% (23% among films), against a bar of 11% and 64% for predicting no change", "least_change_taken_as_resolved": "26%"}, "refractive index": {"bar": "missed, with an error in a change of 4.1% among films, against a bar of 3.5% and 19% for predicting no change", "least_change_taken_as_resolved": "7%"}, "dielectric constant κ": {"bar": "missed, with an error in a change of 37% (45% among films), against a bar of 15% and 90% for predicting no change", "least_change_taken_as_resolved": "57%"}, "Tauc gap": {"bar": "missed, with an error in a change of 23%, against a bar of 9% and 39% for predicting no change", "least_change_taken_as_resolved": "26%"}, "mean bond length": {"bar": "missed, with an error in a change of 2.7% among films, against a bar of 2% and 22% for predicting no change", "least_change_taken_as_resolved": "4%"}, "mean coordination number": {"bar": "missed, with an error in a change of 13% (15% among films), against a bar of 10% and 69% for predicting no change", "least_change_taken_as_resolved": "17%"}}}, "atoms_in_the_cell": {"Hf": 32, "La": 6, "N": 20, "O": 43}, "density_g_per_cm3": 9.45, "youngs_modulus_gpa": 146.301, "mean_coordination": 6.211, "mean_bond_length_angstrom": 2.217, "formation_energy_ev_per_atom": -3.096, "bulk_modulus_gpa": 138.935, "shear_modulus_gpa": 55.229, "failures": [], "structure_from_the_learned_potential": {"cubic_cell_side_angstrom": 10.97, "positions_angstrom": {"Hf": [[5.882, 2.631, 6.64], [10.195, 6.477, 8.276], [7.376, 8.382, 2.197], [8.5, 9.658, 9.488], [6.631, 7.35, 10.203], [10.679, 9.454, 7.25], [2.46, 8.989, 6.506], [4.414, 10.098, 0.613], [4.032, 6.341, 6.909], [2.697, 1.828, 1.169], [7.734, 8.054, 5.935], [0.579, 3.557, 8.822], [4.091, 4.193, 9.059], [0.958, 5.919, 5.615], [3.233, 4.041, 4.067], [7.812, 2.742, 3.69], [9.414, 3.715, 6.378], [1.935, 10.728, 3.728], [8.148, 0.247, 6.198], [3.303, 7.375, 9.991], [2.613, 0.235, 9.011], [6.495, 5.536, 4.56], [7.681, 0.832, 1.279], [10.554, 1.521, 0.671], [9.362, 5.764, 3.34], [5.436, 9.584, 7.683], [8.805, 1.724, 8.99], [5.664, 1.514, 9.693], [2.689, 1.984, 6.339], [10.823, 2.206, 3.729], [6.93, 5.459, 7.894], [10.433, 9.015, 3.868]], "La": [[1.407, 5.141, 0.918], [5.342, 0.044, 3.853], [8.733, 4.535, 0.039], [5.409, 4.719, 1.388], [0.509, 9.155, 0.333], [3.335, 7.493, 3.262]], "N": [[5.181, 4.512, 7.184], [10.932, 4.832, 7.182], [2.733, 7.061, 5.554], [10.216, 2.823, 10.217], [1.396, 9.881, 8.195], [9.19, 0.23, 10.788], [7.537, 4.646, 2.995], [7.603, 7.238, 4.045], [9.157, 2.063, 2.233], [6.884, 1.198, 7.9], [3.328, 0.226, 2.238], [5.506, 5.814, 9.445], [0.46, 7.519, 6.978], [9.23, 10.877, 7.941], [3.951, 8.21, 7.816], [7.043, 8.611, 8.403], [10.129, 4.152, 4.411], [4.692, 5.403, 3.756], [1.687, 1.707, 4.598], [9.162, 9.476, 5.526]], "O": [[1.276, 0.655, 10.945], [7.764, 8.826, 0.221], [0.857, 9.805, 5.384], [6.47, 9.81, 5.881], [2.757, 9.446, 10.585], [10.189, 2.385, 7.621], [6.03, 6.794, 6.295], [7.472, 10.381, 2.712], [5.104, 3.313, 10.519], [6.792, 1.439, 5.113], [1.857, 5.374, 3.512], [6.125, 0.101, 0.194], [10.93, 0.079, 3.084], [1.427, 7.237, 10.73], [10.83, 5.298, 9.802], [10.123, 5.492, 1.584], [0.892, 2.622, 1.92], [4.974, 8.353, 10.674], [9.447, 8.366, 2.275], [4.379, 2.404, 5.239], [3.421, 9.594, 4.637], [7.452, 2.274, 10.542], [3.494, 3.392, 2.138], [1.329, 8.875, 2.762], [3.586, 6.2, 0.765], [2.256, 3.676, 10.139], [4.365, 2.294, 8.136], [10.671, 7.019, 4.355], [10.036, 8.474, 9.16], [6.393, 1.973, 2.476], [3.363, 0.072, 6.863], [9.285, 1.765, 5.176], [8.585, 6.37, 6.827], [2.444, 4.176, 5.99], [1.758, 1.934, 8.147], [8.035, 3.776, 8.139], [4.677, 10.659, 9.122], [8.269, 6.225, 9.427], [5.237, 9.018, 2.277], [3.788, 1.108, 10.68], [6.91, 6.605, 1.128], [7.348, 3.916, 5.612], [2.913, 5.822, 8.577]]}}, "structure_relaxed_by_dft": {"cubic_cell_side_angstrom": 10.97, "positions_angstrom": {"Hf": [[5.897, 2.624, 6.655], [10.201, 6.48, 8.3], [7.38, 8.393, 2.188], [8.481, 9.664, 9.47], [6.633, 7.346, 10.218], [10.692, 9.47, 7.246], [2.472, 8.998, 6.487], [4.405, 10.098, 0.587], [4.031, 6.328, 6.894], [2.708, 1.857, 1.146], [7.734, 8.054, 5.936], [0.576, 3.566, 8.828], [4.083, 4.181, 9.08], [0.943, 5.936, 5.62], [3.223, 4.045, 4.073], [7.814, 2.738, 3.685], [9.416, 3.724, 6.379], [1.946, 10.725, 3.712], [8.149, 0.236, 6.168], [3.29, 7.392, 9.978], [2.626, 0.247, 9.01], [6.497, 5.533, 4.549], [7.693, 0.827, 1.267], [10.566, 1.527, 0.666], [9.36, 5.776, 3.341], [5.427, 9.603, 7.677], [8.811, 1.721, 8.986], [5.662, 1.505, 9.712], [2.713, 1.989, 6.347], [10.832, 2.203, 3.728], [6.931, 5.458, 7.892], [10.429, 9.027, 3.857]], "La": [[1.402, 5.145, 0.93], [5.357, 0.037, 3.826], [8.725, 4.533, 0.052], [5.405, 4.73, 1.385], [0.496, 9.158, 0.331], [3.334, 7.502, 3.239]], "N": [[5.174, 4.496, 7.213], [10.926, 4.84, 7.191], [2.733, 7.073, 5.551], [10.207, 2.83, 10.213], [1.411, 9.908, 8.171], [9.201, 0.235, 10.772], [7.527, 4.644, 2.971], [7.618, 7.233, 4.042], [9.17, 2.067, 2.232], [6.872, 1.154, 7.909], [3.341, 0.244, 2.227], [5.517, 5.778, 9.496], [0.455, 7.519, 6.992], [9.214, 10.874, 7.927], [3.96, 8.193, 7.822], [7.03, 8.585, 8.389], [10.122, 4.16, 4.415], [4.686, 5.411, 3.767], [1.701, 1.691, 4.605], [9.168, 9.483, 5.519]], "O": [[1.288, 0.658, 10.939], [7.749, 8.854, 0.216], [0.86, 9.781, 5.369], [6.475, 9.789, 5.868], [2.749, 9.439, 10.561], [10.192, 2.393, 7.629], [6.039, 6.768, 6.293], [7.486, 10.39, 2.728], [5.058, 3.278, 10.563], [6.792, 1.45, 5.124], [1.847, 5.382, 3.517], [6.124, 0.102, 0.216], [10.935, 0.083, 3.088], [1.405, 7.247, 10.698], [10.833, 5.289, 9.819], [10.121, 5.484, 1.591], [0.898, 2.628, 1.923], [4.966, 8.337, 10.673], [9.461, 8.366, 2.249], [4.388, 2.443, 5.241], [3.432, 9.62, 4.635], [7.446, 2.275, 10.548], [3.48, 3.419, 2.146], [1.341, 8.874, 2.742], [3.56, 6.233, 0.786], [2.246, 3.654, 10.194], [4.373, 2.28, 8.153], [10.654, 7.035, 4.364], [10.012, 8.48, 9.144], [6.409, 1.971, 2.47], [3.419, 0.067, 6.891], [9.295, 1.765, 5.175], [8.586, 6.376, 6.846], [2.439, 4.175, 6.006], [1.778, 1.959, 8.153], [7.994, 3.741, 8.11], [4.699, 10.628, 9.17], [8.262, 6.214, 9.433], [5.253, 9.019, 2.268], [3.788, 1.081, 10.681], [6.926, 6.615, 1.137], [7.346, 3.938, 5.611], [2.915, 5.807, 8.576]]}}, "run_times": ["melt and quench on the learned potential PET-MAD-S 1.6 (with VASP's single points, to correct its pressure), 6 runs (101 atoms): 7,270 to 12,261 s each on 4 vCPUs (AMD EPYC).", "r²SCAN+rVV10 relaxation in VASP, 6 runs (101 atoms): 963 to 2,124 s each on 16 vCPUs (AMD EPYC).", "r²SCAN response to a field in VASP, 4 runs (101 atoms): 2,807 to 7,170 s each on 16 vCPUs (AMD EPYC).", "r²SCAN+rVV10 force constants in VASP, 4 runs (101 atoms): 1,090 to 1,402 s each on 16 vCPUs (AMD EPYC).", "r²SCAN+rVV10 elastic constants in VASP, 6 runs (101 atoms): 1,760 to 4,126 s each on 16 vCPUs (AMD EPYC, Intel Xeon).", "HSE06 levels in VASP, 4 runs (101 atoms): 339 to 623 s each on 16 vCPUs (AMD EPYC, Intel Xeon).", "r²SCAN optical spectrum in VASP, 4 runs (101 atoms): 1,277 to 1,384 s each on 16 vCPUs (AMD EPYC)."]}